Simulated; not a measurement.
{"formula": "ScHfIr2", "space_group": "P4/mmm", "property": "relaxed structure and formation energy", "method": {"name": "r²SCAN", "program": "dft", "known_error": "On alloys and other crystals with few anions or none in our tests, it missed measured formation enthalpies by 0.05 eV per atom and volumes by 1.5% on average. Its competing phases and elements may have used any of our builds. Put on one zero, their energies agreed within 0.13 meV per atom in nine of ten, but about one magnetic run in fifty ended in another state."}, "notes": ["A learned potential took the relaxation's first steps, and DFT finished it. No distortion of lower symmetry was looked for, except any that an order of spins or orbitals brings, so the crystal may be unstable against one.", "The values with spin–orbit coupling rest on a further run, with no atom moved. All the others leave it out.", "The hull is built from a list of measured and predicted phases of these elements, in the same method. Most of those were relaxed by a learned potential and then loosely by DFT, which in a few left the potential's cell as it was.", "In our tests the cohesive energies of 22 transition metals missed by 0.4 eV per atom on average, and a compound carries its elements' errors in proportion.", "The states at the Fermi level are averaged over about 0.1 eV.", "The formation energy is relative to hcp Sc (ferromagnetic in r²SCAN, unlike the real metal; the moments lower that metal by about 40 meV per Sc atom), hcp Hf and fcc Ir."], "structure": {"cell": {"a": 3.129, "c": 6.963}, "sites": [["Sc", "1a", 0, 0, 0], ["Hf", "1b", 0, 0, 0.5], ["Ir", "2h", 0.5, 0.5, 0.2542]], "relaxed_in": "r²SCAN", "before_relaxation": {"source": "a calculated one from the Open Quantum Materials Database", "space_group": "P4/mmm", "cell": {"a": 3.143, "c": 6.958}, "sites": [["Sc", "1a", 0, 0, 0], ["Hf", "1b", 0, 0, 0.5], ["Ir", "2h", 0.5, 0.5, 0.2537]]}}, "values": {"formation_energy_eV_per_atom": -1.057, "energy_above_hull_meV_per_atom": 30, "cohesive_energy_eV_per_atom": 7.22, "band_gap_eV": 0.0, "states_at_fermi_level_per_eV_per_atom": 0.41, "unenhanced_sommerfeld_coefficient_mJ_per_K2_per_mol_of_atoms": 0.97, "density_g_per_cm3": 14.8, "volume_Å3_per_atom": 17.05, "magnetic_order": "none", "formation_energy_with_spin_orbit_eV_per_atom": -1.049, "band_gap_with_spin_orbit_eV": 0.0, "states_at_fermi_level_with_spin_orbit_per_eV_per_atom": 0.42, "dimensions_of_bonding": 3, "is_polar": false, "nearest_neighbours_Å": {"Hf–Ir": 2.8, "Sc–Ir": 2.83}, "neighbours": {"Sc": "8 Ir at 2.83 Å, 4 Sc at 3.13 Å and 2 Hf at 3.48 Å", "Hf": "8 Ir at 2.80 Å, 4 Hf at 3.13 Å and 2 Sc at 3.48 Å", "Ir": "4 Hf at 2.80 Å, 4 Sc at 2.83 Å and 4 Ir at 3.13 Å"}, "lowest_mixture_of_other_formulas": [{"formula": "HfIr", "space_group": "Cmcm", "share_of_atoms": 0.5, "formation_energy_eV_per_atom": -1.053, "structure_is_by_analogy": true}, {"formula": "ScIr", "space_group": "Pm-3m", "share_of_atoms": 0.5, "formation_energy_eV_per_atom": -1.122, "structure_is_from": "the Materials Project"}], "energy_above_that_mixture_meV_per_atom": 30}, "notes_on_the_results": {"notes": ["Another structure of this formula, one from OQMD in space group I4/mmm, lies 7 meV per atom below the crystal. That structure has a formation energy of −1.064 eV per atom and 17.0 Å³ per atom, and is listed with 4 atoms in its primitive cell. On its own mesh of k-points, that structure's gap is zero in r²SCAN.", "No lower state came from starting with parallel spins."]}, "run_times": {"relaxation_and_ground_state": ["The learned potential PET-MAD, first guess at the structure, which DFT may not use (4 atoms): 14 s on 4 vCPUs (AMD EPYC).", "r²SCAN single point, 4 runs (4 atoms): from 9 s to 11 s (both of those: 486 k-points, spin-polarised, light settings) on 4 vCPUs (Intel Xeon), summing to 41 s.", "r²SCAN relaxation (4 atoms, 576 k-points, 6 steps): 16 s on 4 vCPUs (Intel Xeon).", "r²SCAN relaxation (4 atoms, 3,072 k-points, 5 steps): 14 s on 16 vCPUs (Intel Xeon).", "r²SCAN single point with band energies (4 atoms, 648 k-points, bands at 286 k-points): 16 s on 4 vCPUs (Intel Xeon).", "r²SCAN single point with density of states (4 atoms, 2,000 k-points): 23 s on 4 vCPUs (Intel Xeon).", "r²SCAN+SOC single point with density of states (4 atoms, 2,000 k-points): 31 s on 16 vCPUs (Intel Xeon).", "Together these used 19 vCPU-minutes."]}}